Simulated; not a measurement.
{"formula": "BaCaLa2In4", "space_group": "R-3m", "property": "Bader charges", "method": {"name": "r²SCAN, with Bader's analysis of the density", "program": "our DFT code", "known_error": "In our tests on over 100 crystals, our DFT code's and VASP's mean charges of an element differed by 0.01 e in the median, and by about 0.3 e at most, in perchlorates, where our DFT code's match a calculation with all the electrons."}, "notes": ["A Bader charge is not an oxidation state: in a salt it's usually smaller, and in an alloy it also counts how the atoms share the space.", "Our own script averages the atoms' charges, and gives any maximum of the density on a bond between two like atoms of a non-metal or metalloid to those atoms.", "Electrons between the atoms, as in an electride, count as an atom's unless the density has a maximum there."], "structure": {"cell": {"a": 5.639, "c": 28.166}, "sites": [["Ba", "3a", 0, 0, 0], ["Ca", "3b", 0, 0, 0.5], ["La", "6c", 0, 0, 0.2463], ["In", "6c", 0, 0, 0.1277], ["In", "6c", 0, 0, 0.381]], "relaxed_in": "r²SCAN", "starting_structure": "a calculated one from the Alexandria database"}, "values": {"mean_charges_e": {"Ba": 1.07, "Ca": 1.33, "La": 1.24, "In": -1.22}, "mean_basin_volumes_Å3": {"Ba": 28.2, "Ca": 16.0, "La": 27.8, "In": 39.7}}, "ground_state": {"method": "r²SCAN", "program": "our DFT code", "energy_above_hull_meV_per_atom": 75, "magnetic_order": "none"}, "run_times": {"this_property": ["Our DFT code, r²SCAN single point with Bader charges (8 atoms, 392 k-points): 14 s on 4 vCPUs (AMD EPYC)."]}}